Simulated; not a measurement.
{"series": "Fluorite oxides with 1 Be on cation sites and 1 anion vacancy, in a cell of 32 formula units, as a (001) film at +2% strain", "what_changes": "the host", "about": "These values are gathered from the members' own records, and the series may have further members that aren't given here. A pair of members is compared in the methods that have both. The methods disagree on it if two put it in opposite orders, each by more than any stated margin, and it's otherwise too close to tell if one is within that margin. Signs are counted likewise. A percentage is null where the mean size is within the margin. Agreement between methods doesn't show that they're right.", "quantities": [{"quantity": "the monoclinic (P2₁/c) phase's energy over that of the polar phase in the film's named orientation, in meV per formula unit"}, {"quantity": "the tetragonal (P4₂/nmc) phase's energy over that of the polar phase in the film's named orientation, in meV per formula unit"}, {"quantity": "the best-oriented polar phase's energy over that of the polar phase in the film's named orientation, in meV per formula unit"}, {"quantity": "the polar phase's gap, in eV", "methods_and_checks": ["DFT, from structures that the learned potential PET-MAD proposed. Each semilocal functional has its own relaxations, and any other method is a single point on those of r²SCAN+rVV10. A film is a bulk cell, strained from its own composition's stress-free polar phase. The gap counts a defect's level. The nearest checks against measurements follow. The HSE06 gap, against a film of Hf0.5Zr0.5O2: 6% too high on 1 value (mark 10%). This met our marks."], "members": [{"member": "Hf0.5Zr0.5O2", "r²SCAN+rVV10": 4.17, "r²SCAN": 4.25, "PBEsol": 3.78, "LDA": 3.72, "HSE06": 5.35}, {"member": "HfO2", "r²SCAN+rVV10": 4.14, "r²SCAN": 4.26, "PBEsol": 3.73, "LDA": 3.61, "HSE06": 5.33}, {"member": "ZrO2", "r²SCAN+rVV10": 4.02, "r²SCAN": 4.14, "PBEsol": 3.64, "LDA": 3.58, "HSE06": 5.17}], "agreement": {"margin": 0.03, "all methods": {"on_each_member's_sign": {"disagree": 0}, "on_each_pair's_order": {"agree": 1, "disagree": 0, "too_close_to_tell": 2}}, "r²SCAN against r²SCAN+rVV10": {"on_each_member's_sign": {"disagree": 0}, "on_each_pair's_order": {"agree": 2, "disagree": 0, "too_close_to_tell": 1}, "mean_difference": 0.107, "mean_absolute_difference_as_percent_of_the_mean_size": 2.6, "mean_absolute_difference_in_changes_between_members_as_percent_of_their_mean_size": 26.7}, "PBEsol against r²SCAN+rVV10": {"on_each_member's_sign": {"disagree": 0}, "on_each_pair's_order": {"agree": 2, "disagree": 0, "too_close_to_tell": 1}, "mean_difference": -0.393, "mean_absolute_difference_as_percent_of_the_mean_size": 9.6, "mean_absolute_difference_in_changes_between_members_as_percent_of_their_mean_size": 20.0}, "LDA against r²SCAN+rVV10": {"on_each_member's_sign": {"disagree": 0}, "on_each_pair's_order": {"agree": 1, "disagree": 0, "too_close_to_tell": 2}, "mean_difference": -0.473, "mean_absolute_difference_as_percent_of_the_mean_size": 11.5, "mean_absolute_difference_in_changes_between_members_as_percent_of_their_mean_size": 60.0}, "HSE06 against r²SCAN+rVV10": {"on_each_member's_sign": {"disagree": 0}, "on_each_pair's_order": {"agree": 2, "disagree": 0, "too_close_to_tell": 1}, "mean_difference": 1.17, "mean_absolute_difference_as_percent_of_the_mean_size": 28.5, "mean_absolute_difference_in_changes_between_members_as_percent_of_their_mean_size": 26.7}}}, {"quantity": "the barrier to uniform reversal across the cation planes, in meV per formula unit"}, {"quantity": "the barrier on the lowest free path found, in meV per formula unit"}, {"quantity": "the polarisation that reverses by the tetragonal structure, in μC/cm²", "methods_and_checks": ["DFT, from structures that the learned potential PET-MAD proposed. Each semilocal functional has its own relaxations, and any other method is a single point on those of r²SCAN+rVV10. A film is a bulk cell, strained from its own composition's stress-free polar phase. The nearest checks against measurements follow, for r²SCAN+rVV10. The polarisation by the tetragonal route, against spontaneous ones inferred from Y-doped HfO2 films: 12% off on 3 values (mark 20%). This met our marks. That polarisation, against √3 times the remanent one of (111) HfO2 films with Ce, Y or Zr: 2.1 times as large on 5 values (mark 20%); the changes are 46% off; 2 of 2 go the right way. This missed our marks. A remanent value counts only the part of a film that is polar and switches."], "members": [{"member": "Hf0.5Zr0.5O2", "note": "No value, as the reversed state relaxed to a structure nearer to the monoclinic phase."}, {"member": "HfO2", "r²SCAN+rVV10": 42.5, "r²SCAN": 39.1, "PBEsol": 42.7, "LDA": 46.9}, {"member": "ZrO2", "note": "Its own record lists a doubt. In r²SCAN, the reversed state of the route by the tetragonal structure relaxed to a structure nearer to the monoclinic phase.", "r²SCAN+rVV10": 40.5, "PBEsol": 40.1, "LDA": 45.8}], "agreement": {"margin": 0.3, "all methods": {"on_each_member's_sign": {"agree": 2, "disagree": 0}, "on_each_pair's_order": {"agree": 1, "disagree": 0}}, "PBEsol against r²SCAN+rVV10": {"on_each_member's_sign": {"agree": 2, "disagree": 0}, "on_each_pair's_order": {"agree": 1, "disagree": 0}, "mean_difference": -0.1, "mean_absolute_difference_as_percent_of_the_mean_size": 0.7, "mean_absolute_difference_in_changes_between_members_as_percent_of_their_mean_size": 30.0}, "LDA against r²SCAN+rVV10": {"on_each_member's_sign": {"agree": 2, "disagree": 0}, "on_each_pair's_order": {"agree": 1, "disagree": 0}, "mean_difference": 4.85, "mean_absolute_difference_as_percent_of_the_mean_size": 11.7, "mean_absolute_difference_in_changes_between_members_as_percent_of_their_mean_size": 45.0}}}, {"quantity": "the polarisation that reverses across the cation planes, in μC/cm²", "methods_and_checks": ["DFT, from structures that the learned potential PET-MAD proposed. Each semilocal functional has its own relaxations, and any other method is a single point on those of r²SCAN+rVV10. A film is a bulk cell, strained from its own composition's stress-free polar phase. The nearest checks against measurements follow, for r²SCAN+rVV10. The polarisation by the tetragonal route, against spontaneous ones inferred from Y-doped HfO2 films: 12% off on 3 values (mark 20%). This met our marks. That polarisation, against √3 times the remanent one of (111) HfO2 films with Ce, Y or Zr: 2.1 times as large on 5 values (mark 20%); the changes are 46% off; 2 of 2 go the right way. This missed our marks. A remanent value counts only the part of a film that is polar and switches."], "members": [{"member": "Hf0.5Zr0.5O2", "r²SCAN+rVV10": 73.6, "r²SCAN": 75.5, "PBEsol": 73.2, "LDA": 71.8}, {"member": "HfO2", "r²SCAN+rVV10": 72.4, "r²SCAN": 75.6, "PBEsol": 73.1, "LDA": 70.7}, {"member": "ZrO2", "r²SCAN+rVV10": 73.7, "r²SCAN": 76.8, "PBEsol": 73.7, "LDA": 71.8}], "agreement": {"margin": 0.3, "all methods": {"on_each_member's_sign": {"disagree": 0}, "on_each_pair's_order": {"agree": 1, "disagree": 0, "too_close_to_tell": 2}}, "r²SCAN against r²SCAN+rVV10": {"on_each_member's_sign": {"disagree": 0}, "on_each_pair's_order": {"agree": 1, "disagree": 0, "too_close_to_tell": 2}, "mean_difference": 2.73, "mean_absolute_difference_as_percent_of_the_mean_size": 3.7, "mean_absolute_difference_in_changes_between_members_as_percent_of_their_mean_size": 100.0}, "PBEsol against r²SCAN+rVV10": {"on_each_member's_sign": {"disagree": 0}, "on_each_pair's_order": {"agree": 1, "disagree": 0, "too_close_to_tell": 2}, "mean_difference": 0.1, "mean_absolute_difference_as_percent_of_the_mean_size": 0.5, "mean_absolute_difference_in_changes_between_members_as_percent_of_their_mean_size": 84.6}, "LDA against r²SCAN+rVV10": {"on_each_member's_sign": {"disagree": 0}, "on_each_pair's_order": {"agree": 2, "disagree": 0, "too_close_to_tell": 1}, "mean_difference": -1.8, "mean_absolute_difference_as_percent_of_the_mean_size": 2.5, "mean_absolute_difference_in_changes_between_members_as_percent_of_their_mean_size": 15.4}}}]}